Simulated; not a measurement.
{"formula": "K4(H2P2O7)2·H2O", "space_group": "C2/c", "property": "point defect", "of": {"defect": "Sr on K's site", "site": ["K", "8f", 0.2232, 0.4079, 0.3711]}, "method": {"name": "HSE06 supercell at one k-point, with the atoms held where r²SCAN left them after a search in PBEsol, and corrected for its size", "program": "VASP 6.6.1, with our DFT code for the band gap and the permittivities, and pydefect 0.10.1 for the correction"}, "notes": ["Charges from +1 to −1 were calculated, in a supercell of 116 atoms whose images lie 9.7 Å apart. There, at one mean-value k-point, away from Γ, VASP relaxed eleven defect structures with PBEsol, and then, with r²SCAN, the best at each charge that the defect held. A relaxation stops, often at its first step in the second functional, once it is predicted to gain under 4 meV more in the first or 8 meV in the second, and that gain is counted. One that runs out of steps may have up to 50 meV left. The size correction (after Kumagai and Oba) uses a static permittivity of 5.0 to 5.6 by axis. Of two sites it is on the one that is lowest at a charge of +1, by 0.09 eV in PBEsol. Its other charges were started only there, and on another site its levels may differ.", "Only the nearest neighbours are listed, so longer bonds may be left out.", "The remaining notes are on the crystal's structure and ground state.", "The gap in r²SCAN is typically 20 to 30% too narrow, by our tests."], "caution": "Some of these results are doubtful; see the notes after them.", "values": {"host_band_gap_eV": 7.12, "stable_charges": [1, 0], "further_charges_may_be_stable": true, "transition_levels": [{"charges": "+1/0", "above_valence_band_eV": null, "below_conduction_band_eV": null}]}, "structure": {"cell": {"a": 18.031, "b": 6.925, "c": 14.262, "beta": 121.07}, "sites": [["K", "8f", 0.0164, 0.2233, 0.3961], ["K", "8f", 0.2232, 0.4079, 0.3711], ["H", "8f", 0.0494, 0.4122, 0.7868], ["H", "8f", 0.0911, 0.2983, 0.65], ["H", "8f", 0.1461, 0.2398, 0.9665], ["P", "8f", 0.1409, 0.0937, 0.7846], ["P", "8f", 0.1697, 0.4456, 0.0939], ["O", "4e", 0, 0.5009, 0.25], ["O", "8f", 0.0828, 0.1565, 0.6608], ["O", "8f", 0.1112, 0.4856, 0.1377], ["O", "8f", 0.1142, 0.1009, 0.3003], ["O", "8f", 0.148, 0.2394, 0.0389], ["O", "8f", 0.1444, 0.2548, 0.8581], ["O", "8f", 0.1751, 0.4044, 0.5224], ["O", "8f", 0.2354, 0.0826, 0.7962]], "relaxed_in": "r²SCAN", "starting_structure": "a calculated one from the Materials Project"}, "ground_state": {"method": "r²SCAN", "program": "our DFT code", "energy_above_hull_meV_per_atom": 14, "magnetic_order": "none"}, "notes_on_the_results": {"notes": ["VASP then ran HSE06 on two of the defect's structures and on the perfect cell, with the atoms held. Those are the states that were stable in r²SCAN or might become so, and the hybrid hasn't tested any other charge. The valence-band top is the perfect cell's highest level, moved by r²SCAN's step from its k-point to the true top, and the gap of 7.1 eV is HSE06's by our DFT code.", "As the Fermi level rises through the gap, the defect's charge goes from +1 to 0. (+1/0) isn't settled: at a charge of 0, no state was found that holds its electron, but with a calculated band mass of 0.53 free-electron masses that would be bound too tightly for a hydrogen-like model. It isn't known whether the defect can turn negative.", "Counting from the valence-band top, the study from r²SCAN's energies, in the same gap, has (+1/0) not settled.", "At a charge of +1, it has 7 O at 2.50 to 2.94 Å and 2 H at 2.92 to 3.25 Å, where K had 7 O at 2.69 to 3.04 Å and 2 H at 2.99 to 3.25 Å.", "In HSE06 some of the charge is in a band at a charge of 0, so that state is left out.", "At a charge of −1 the extra electrons spread widely from each of the search's usual starting structures that settled in PBEsol, whose conduction band lies too low. So four distorted starting structures were relaxed again at a k-point where that band lies 0.63 eV higher. None gave a settled structure with those electrons localised in the gap. A DX centre isn't ruled out.", "These further numbers aren't settled. A state at a charge of 0 isn't counted, since some of the charge is in a band. If it is counted, then by HSE06's own states, at +1 and 0, (+1/0) lies 0.03 eV below the conduction-band bottom. The energy of so spread an electron depends on the cell. At its one k-point, the perfect crystal's lowest empty level lies 0.37 eV above the conduction-band bottom, and the electron gains up to 0.09 eV by exchange with itself.", "HSE06 often makes so wide a gap too narrow, by a few tenths of an eV or, in the widest, by over 2 eV, so levels may lie further from one edge or both than is given, and one just inside the true gap may be missed."], "on_the_method": {"known_error": "Twenty donors' levels were 0.13 eV from measured ones on average, but the eight deeper than 0.1 eV were 0.3 off and the worst 1.2."}}, "run_times": {"this_property": ["Our DFT code, r²SCAN single point (58 atoms, 24 k-points): 20 s on 16 vCPUs (Intel Xeon).", "Our DFT code, HSE06 single point with band energies (58 atoms, 12 k-points, bands at 1 k-point): 8.8 min on 32 vCPUs (Intel Xeon).", "Our DFT code, r²SCAN single point with band energies (58 atoms, 30 k-points, bands at 4 k-points): 28 s on 16 vCPUs (Intel Xeon).", "Our DFT code, r²SCAN DFPT Γ-point phonons, permittivity and Born charges with their ground state (58 atoms, 24 k-points, further k-points of its own for the field's response): 7.4 min on 16 vCPUs (Intel Xeon).", "pydefect, finite-size charge corrections, 12 runs: 2 to 4 s each on 4 vCPUs, summing to 31 s.", "Its runs, timed or not, include those on the perfect crystal, and the semilocal search for the defect's structures."]}}